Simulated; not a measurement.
{"formula": "Al2O3", "space_group": "R-3c", "property": "the thermal expansion, the Grüneisen parameter, and the volume and bulk modulus when warm", "method": {"name": "quasi-harmonic phonons, starting from the crystal as relaxed in r²SCAN", "program": "The DFT code; the learned potential PET-OMAD; the learned potential PET-MAD; the learned potential PET-OMat", "settings": {"functional": "r2SCAN", "axes": true}, "run_in": "r²SCAN", "by_quantity": ["bulk modulus: r²SCAN, Reuss's bound at 300 K", "Grüneisen parameter: r²SCAN, quasi-harmonic to first order, at 300 K", "heat capacity: r²SCAN, quasi-harmonic to first order, at constant pressure, with the electrons' part, if any, at 300 K", "linear thermal expansion: r²SCAN, quasi-harmonic to first order, at 300 K; a mean over directions", "mean linear thermal expansion: r²SCAN, quasi-harmonic to first order; a mean over directions"], "in_general": "Phonons at a few wavevectors are calculated with the crystal pulled and pushed, after relaxing it in the chosen functional. Grüneisen's relation gives the expansion, at the volume of 0 K. Further anharmonicity and magnetic disorder are left out. For 50 simple crystals at 300 K, PBEsol and r²SCAN were typically 5–10% off measurement, and one time in ten a quarter off (Adachi, 2009; Corruccini and Gniewek, 1961; others). The DFT code gives the forces and stresses. Our own scripts take the compliance and the phonons by finite differences, and sum over the modes. Learned potentials, on structures that they relaxed, usually guide the choice of wavevectors and swelling.", "caveats": ["Learned potentials only chose its wavevectors and screened its stability.", "This first-order formula was chosen here over the full quasi-harmonic one because it matched measured expansions better, and this crystal may have been among those compared."]}, "caution": "Some of these results are doubtful; see the notes after them.", "structure": {"cell": {"a": 4.759, "c": 12.995}, "sites": [["Al", "12c", 0, 0, 0.1481], ["O", "18e", 0.3064, 0, 0.25]], "relaxed_in": "r²SCAN", "starting_structure": "a measured one from the Crystallography Open Database"}, "values": {"mean_linear_thermal_expansion_at_300_K_by_r²SCAN_in_10⁻⁶/K": 5.6, "mean_linear_thermal_expansion_from_300_to_1000_K_by_r²SCAN_in_10⁻⁶/K": 7.7, "mean_Grüneisen_parameter_at_300_K_by_r²SCAN": 1.37, "thermal_pressure_coefficient_at_300_K_by_r²SCAN_in_MPa/K": 4.21, "Reuss_bulk_modulus_at_300_K_by_r²SCAN_in_GPa": "246.7 (and 256.3 at 0 K without vibrations)", "heat_capacity_at_constant_pressure_at_300_K_by_r²SCAN_in_J/(K·mol_of_atoms)": 16.0, "volume_at_300_K_with_vibrations_by_r²SCAN_in_Å³_per_atom": "8.59 (and 8.50 without them)", "mean_linear_thermal_expansion_at_300_K_in_the_full_quasi-harmonic_approximation_by_r²SCAN_in_10⁻⁶/K": 5.8, "share_of_the_positive_part_of_the_expansion_at_300_K_that_modes_with_a_negative_Grüneisen_parameter_cancel_by_r²SCAN_in_%": 0, "thermal_expansion_along_a_at_300_K_by_r²SCAN_in_10⁻⁶/K": 5.3, "thermal_expansion_along_b_at_300_K_by_r²SCAN_in_10⁻⁶/K": 5.3, "thermal_expansion_along_c_at_300_K_by_r²SCAN_in_10⁻⁶/K": 6.3, "lowest_thermal_expansion_in_any_direction_at_300_K_by_r²SCAN_in_10⁻⁶/K": 5.3, "highest_thermal_expansion_in_any_direction_at_300_K_by_r²SCAN_in_10⁻⁶/K": 6.3}, "notes_on_the_results": {"notes": ["Thermal expansion, quasi-harmonic to first order, in the DFT code with r²SCAN. The phonons are frozen waves at 2 special wavevectors, in supercells of up to 40 atoms, with the crystal pulled and pushed by up to 0.8%. As a check, a set that samples the zone more coarsely (one special wavevector, in a supercell of 20 atoms) gives a mean coefficient of 5.6 × 10⁻⁶/K and a mean Grüneisen parameter of 1.36. Along an axis the two sets differ by up to 0.1. Both sets were chosen by the learned potentials PET-OMAD and PET-MAD, which give 6.2 and 6.6 × 10⁻⁶/K for the mean coefficient, on structures that the potentials relaxed and DFT didn't.", "At 300 K the mean linear coefficient is 5.6 × 10⁻⁶/K: 5.3 across c and 6.3 along c. The mean coefficient is 0.9 at 100 K, 3.6 at 200 K, 6.8 at 400 K, 7.4 at 500 K, 8.1 at 700 K, 8.5 at 1000 K and 8.6 at 1300 K, and averages 7.7 from 300 to 1000 K. The modes and the stiffness are kept as at 0 K, so a real crystal's coefficient usually rises further when hot.", "At 300 K the coefficient is the mean Grüneisen parameter, 1.37, times the heat capacity, 3.08 J/(K cm³), over three times the bulk modulus, 248.5 GPa by Reuss's bound, all at the volume that zero-point motion gives at 0 K. The first two multiply to the thermal pressure coefficient, by which the pressure rises at fixed volume: 4.21 MPa/K. The full quasi-harmonic approximation, which lets the crystal soften as it swells and here, as a simplification, takes each frequency as a straight line in the strain, gives 5.8 × 10⁻⁶/K, and in insulators tends to overshoot.", "The lowest third of the modes, at 314 cm⁻¹ on average and with 58% of their kinetic energy on Al, have a Grüneisen parameter of 1.26, and add 2.2 × 10⁻⁶/K to the mean coefficient. For the middle third (484 cm⁻¹, 59% on O) those are 1.48 and 2.1, and for the highest (688 cm⁻¹, 78% on O) 1.40 and 1.3. In the coarser set of wavevectors the parameters differ from these by up to 0.01, and the frequencies by up to 1%. No mode at these wavevectors has a negative Grüneisen parameter.", "If the cell were held, the thermal pressure would grow by 4.16 across c and 4.30 along c, in MPa/K. The compliances that turn that into strain, at the volume of 0 K, are S₁₁ + S₁₂ = 1.69, S₁₃ = −0.39 and S₃₃ = 2.21 per TPa.", "Zero-point motion changes the static crystal's volume by +0.95%, and warming to 300 K by a further +0.22%, which makes 8.59 Å³ per atom. That takes the bulk modulus from the static crystal's 256.3 GPa to 246.7. The heat capacity at 300 K is 15.9 J/(K·mol of atoms) at constant volume, and 16.0 at constant pressure.", "The calculated modes' frequencies follow, in cm⁻¹ at the volume of 0 K, with each one's Grüneisen parameter under an even pressure in brackets. At q = (0, 0, 3/4), which stands for 25.0% of the zone: 2 × 115 (1.75), 207 (1.05), 304 (1.79), 2 × 311 (1.62), 389 (1.38), 2 × 399 (1.32), 2 × 424 (1.11), 2 × 470 (1.28), 2 × 475 (1.63), 493 (1.20), 510 (1.09), 2 × 551 (1.69), 2 × 557 (1.51), 581 (0.98), 2 × 643 (1.46), 647 (1.33), 674 (1.21), 2 × 727 (1.55), 785 (1.21), 859 (1.11). At q = (0, 1/2, 1/4), which stands for 75.0% of the zone: 228 (1.55), 251 (0.79), 252 (1.66), 275 (0.94), 309 (1.04), 329 (0.86), 375 (1.03), 384 (1.31), 399 (1.46), 405 (1.10), 406 (1.35), 410 (1.52), 415 (1.47), 476 (1.11), 482 (1.75), 486 (0.86), 500 (1.85), 506 (1.77), 547 (1.86), 570 (1.84), 575 (1.59), 597 (1.95), 621 (1.57), 625 (1.24), 680 (1.00), 681 (1.51), 734 (1.41), 751 (1.18), 790 (1.14), 828 (1.09). Here q is in the reciprocal axes of the conventional cell.", "In DFT the crystal is stable at the wavevectors that were calculated, near the volume that zero-point motion gives it, and hasn't been tested elsewhere. It is stable throughout the zone in the learned potentials PET-OMAD, PET-MAD and PET-OMat, on structures that the potentials relaxed and DFT didn't. Left out are defects, melting and other changes of phase, and any anharmonicity beyond the modes' shift with strain."]}, "run_times": {"this_calculation": ["The learned potential PET-OMAD, relaxation, and quasi-harmonic phonons in supercells (10-atom unit cell): 75 s on 4 vCPUs (AMD EPYC).", "The learned potential PET-MAD, relaxation, and quasi-harmonic phonons in supercells (10-atom unit cell): 93 s on 4 vCPUs (AMD EPYC).", "The learned potential PET-OMat, relaxation, and quasi-harmonic phonons in supercells (10-atom unit cell): 73 s on 4 vCPUs (AMD EPYC).", "r²SCAN single point, 46 runs: from 12 s (10 atoms, 320 k-points) to 64 s (20 atoms, 75 k-points) on 4 vCPUs (Intel Xeon), summing to 29 min.", "r²SCAN single point, 44 runs (40 atoms): from 9 s (30 k-points) to 19 s (36 k-points) on 16 vCPUs, summing to 9.5 min.", "Together these used 4.8 vCPU-hours."]}}